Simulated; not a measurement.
{"formula": "MgV2Br6", "space_group": "C2/m", "property": "Bader charges", "method": {"name": "r²SCAN+U+rVV10 (U = 1 eV on V), with Bader's analysis of the density", "program": "our DFT code", "known_error": "In our tests on over 100 crystals, our DFT code's and VASP's mean charges of an element differed by 0.01 e in the median, and by about 0.3 e at most, in perchlorates, where our DFT code's match a calculation with all the electrons."}, "notes": ["Sites are numbered by element in the order of the structure's list, and are given only where an element's atoms differ by 0.05 e or more.", "A Bader charge is not an oxidation state: in a salt it's usually smaller, and in an alloy it also counts how the atoms share the space.", "Our own script averages the atoms' charges, and gives any maximum of the density on a bond between two like atoms of a non-metal or metalloid to those atoms.", "The remaining notes are on the crystal's structure and ground state.", "In our tests on five chlorides and bromides, the gap in r²SCAN with a U was up to 1.5 eV too narrow.", "r²SCAN+U+rVV10 can choose the wrong magnetic order, or give one to a crystal that really has none."], "caution": "The crystal's structure or ground state is in some doubt; see the notes after the results.", "structure": {"cell": {"a": 14.112, "b": 3.784, "c": 9.054, "beta": 105.44}, "sites": [["Mg", "2a", 0, 0, 0], ["V", "4i", 0.333, 0, 0.6659], ["Br", "4i", 0.0315, 0, 0.3038], ["Br", "4i", 0.3025, 0, 0.3646], ["Br", "4i", 0.3635, 0, 0.9678]], "relaxed_in": "r²SCAN+U+rVV10 (U = 1 eV on V)", "starting_structure": "a calculated one from the Alexandria database"}, "values": {"mean_charges_e": {"Mg": 1.71, "V": 1.34, "Br": -0.73}, "charges_of_unlike_sites_e": {"Br1": -0.73, "Br2": -0.67, "Br3": -0.79}, "mean_basin_volumes_Å3": {"Mg": 5.8, "V": 12.1, "Br": 33.8}}, "ground_state": {"method": "r²SCAN+U+rVV10", "program": "our DFT code", "energy_above_hull_meV_per_atom": 0, "magnetic_order": "antiferromagnetic"}, "notes_on_the_results": {"notes": ["The remaining notes are on the crystal's structure and ground state.", "In its magnetic order, a distortion strains the crystal by up to 0.3% and shifts atoms by up to 0.02 Å, which is averaged out in the structure that is given."]}, "run_times": {"this_property": ["Our DFT code, r²SCAN+U+rVV10 single point with Bader charges (18 atoms, 96 k-points, spin-polarised): 68 s on 16 vCPUs (Intel Xeon)."]}}